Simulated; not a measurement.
{"material": "Si₀.₂₁₈₇₅Ge₀.₇₈₁₂₅/Si₀.₆₅₆₂₅Ge₀.₂₁₈₇₅Sn₀.₁₂₅ on Si₀.₂₁₈₇₅Ge₀.₇₈₁₂₅(001)", "family": "junctions of silicon, germanium and tin", "design": {"substrate": "Si0.21875Ge0.78125", "face": "001", "first": "Si0.21875Ge0.78125", "second": "Si0.65625Ge0.21875Sn0.125"}, "junction": "Si₀.₂₁₈₇₅Ge₀.₇₈₁₂₅/Si₀.₆₅₆₂₅Ge₀.₂₁₈₇₅Sn₀.₁₂₅ on Si₀.₂₁₈₇₅Ge₀.₇₈₁₂₅(001)", "substrate": "Si0.21875Ge0.78125", "face": "001", "method": "VASP. Each layer is strained to the substrate's lattice and relaxed in r²SCAN+rVV10. Its band edges are HSE06's, plus the shift that spin–orbit coupling gives the valence edge in r²SCAN. A superlattice of the two, relaxed in r²SCAN, lines them up. An alloy's conduction edge is the centre of its lowest unfolded valley. Its valence edge comes from the centre of its cell's three top levels, split again by the standard three-band formula, with its parents' calculated splitting under this strain and the cell's own strength of spin–orbit coupling.", "check_against_measurements": {"summary": "Against 19 measured junctions on (001), the barrier for holes missed by 0.10 eV on average, which passed narrowly. Most were measured by only one laboratory each, 17 have pure silicon as one side, and only three differ in tin, by up to 10%. The four barriers for electrons all join silicon to alloys with at most 35% germanium, so those in germanium-rich or tin alloys are unchecked, as are junctions of germanium with its tin alloys, the (110) face and the gaps.", "properties": {"barrier for holes": {"bar": "met", "least_change_taken_as_resolved": "0.2 eV"}, "barrier for electrons": {"bar": "missed, with only four measured junctions against the six needed, though those were 0.05 eV off on average", "least_change_taken_as_resolved": "0.2 eV"}}}, "limits": "The atoms are at rest and the interfaces abrupt. Each layer is taken as coherent and uniform, whether or not it could be grown so. This method's gaps are mostly too small, by up to about 0.3 eV in cubic III–V compounds, 0.5 in cubic II–VI ones and 0.9 in ZnO, so it can close a narrow gap that is really open. Against the centre of the top levels in cells of 256 atoms, in r²SCAN without spin–orbit coupling, an alloy's valence edge was mostly within 0.04 eV, but up to 0.12 too low in alloys of very unlike anions, whose highest, partly localised level lay up to 0.18 above it. The small cell also mixes the valleys, so the conduction edge can lie 0.3 eV above the cell's lowest level, and is then uncertain by about 0.1.", "definition": "A barrier is the step in energy that a carrier meets in passing from the first layer into the second, as the mean of the superlattice's two interfaces. For electrons it is the second layer's conduction edge less the first's, and for holes the first layer's valence edge less the second's.", "barriers_eV": {"HSE06": {"electrons": -0.278, "holes": 0.144}, "HSE06 with spin–orbit coupling": {"electrons": -0.278, "holes": 0.149}}, "alignment_as_calculated": "of type II, with electrons in the second layer and holes in the first, whose edges lie 0.66 eV apart, though its smaller barrier is near enough to zero for the method's error to change the type", "first_layer": {"material": "Si0.21875Ge0.78125", "cell": "one special quasirandom structure of 32 atoms", "unstrained_a_by_Vegards_law_A": 5.602, "mean_strain_in_plane_percent": 0.0, "strain_along_growth_axis_percent": -0.15, "mean_tensile_stress_in_plane_GPa": 0.1, "mean_bond_lengths_A": {"Ge–Ge": 2.442, "Si–Ge": 2.401, "Si–Si": 2.37}, "band_gap_eV": {"HSE06": 1.013, "HSE06 with spin–orbit coupling": 0.933}, "HSE06_valleys_above_conduction_edge_eV": {"Δ": [0.03, 0.03, 0.0], "L": [0.08, 0.07, 0.07, 0.05], "X": [0.15, 0.15, 0.09], "Γ": [0.58]}, "splitting_of_top_two_valence_bands_from_its_parents_under_this_strain_eV": 0.0, "small_cells_own_highest_level_above_the_valence_edge_eV": 0.003, "structure_before_relaxing": {"cell_A": [[7.922, 0.0, 0.0], [0.0, 7.922, 0.0], [0.0, 0.0, 11.204]], "symbols": ["Ge", "Si", "Ge", "Si", "Ge", "Si", "Ge", "Si", "Ge", "Ge", "Si", "Ge", "Ge", "Ge", "Ge", "Ge", "Si", "Si", "Ge", "Ge", "Ge", "Ge", "Ge", "Ge", "Ge", "Ge", "Ge", "Ge", "Ge", "Ge", "Ge", "Ge"], "positions_A": [[0.0, 0.0, 0.7], [1.981, 0.0, 2.101], [1.981, 1.981, 3.501], [0.0, 1.981, 4.902], [0.0, 0.0, 6.302], [1.981, 0.0, 7.703], [1.981, 1.981, 9.103], [0.0, 1.981, 10.504], [0.0, 3.961, 0.7], [1.981, 3.961, 2.101], [1.981, 5.942, 3.501], [0.0, 5.942, 4.902], [0.0, 3.961, 6.302], [1.981, 3.961, 7.703], [1.981, 5.942, 9.103], [0.0, 5.942, 10.504], [3.961, 0.0, 0.7], [5.942, 0.0, 2.101], [5.942, 1.981, 3.501], [3.961, 1.981, 4.902], [3.961, 0.0, 6.302], [5.942, 0.0, 7.703], [5.942, 1.981, 9.103], [3.961, 1.981, 10.504], [3.961, 3.961, 0.7], [5.942, 3.961, 2.101], [5.942, 5.942, 3.501], [3.961, 5.942, 4.902], [3.961, 3.961, 6.302], [5.942, 3.961, 7.703], [5.942, 5.942, 9.103], [3.961, 5.942, 10.504]]}, "structure_after_relaxing": {"cell_A": [[7.922, 0.0, 0.0], [0.0, 7.922, 0.0], [0.0, 0.0, 11.187]], "symbols": ["Ge", "Si", "Ge", "Si", "Ge", "Si", "Ge", "Si", "Ge", "Ge", "Si", "Ge", "Ge", "Ge", "Ge", "Ge", "Si", "Si", "Ge", "Ge", "Ge", "Ge", "Ge", "Ge", "Ge", "Ge", "Ge", "Ge", "Ge", "Ge", "Ge", "Ge"], "positions_A": [[0.004, 0.023, 0.728], [1.998, -0.017, 2.098], [1.957, 1.949, 3.49], [0.005, 1.964, 4.881], [0.032, 0.024, 6.286], [1.972, 0.008, 7.692], [1.957, 1.944, 9.103], [0.009, 1.966, 10.501], [0.01, 3.938, 0.675], [1.972, 3.982, 2.122], [1.98, 5.974, 3.463], [0.03, 5.959, 4.859], [0.004, 3.938, 6.25], [1.975, 3.951, 7.696], [1.98, 5.976, 9.072], [0.005, 5.955, 10.494], [3.957, 0.001, 0.754], [5.924, 0.007, 2.076], [5.965, 1.943, 3.496], [3.957, 1.969, 4.888], [3.931, 0.002, 6.317], [5.951, 0.006, 7.686], [5.965, 1.973, 9.127], [3.952, 1.942, 10.524], [3.952, 3.96, 0.706], [5.951, 3.951, 2.097], [5.942, 5.976, 3.466], [3.931, 5.956, 4.866], [3.956, 3.962, 6.28], [5.946, 3.957, 7.691], [5.942, 5.95, 9.096], [3.956, 5.98, 10.517]]}}, "second_layer": {"material": "Si0.65625Ge0.21875Sn0.125", "cell": "one special quasirandom structure of 32 atoms", "unstrained_a_by_Vegards_law_A": 5.617, "mean_strain_in_plane_percent": -0.27, "strain_along_growth_axis_percent": 0.08, "mean_tensile_stress_in_plane_GPa": -0.1, "mean_bond_lengths_A": {"Ge–Ge": 2.459, "Ge–Sn": 2.574, "Si–Ge": 2.414, "Si–Si": 2.371, "Si–Sn": 2.539, "Sn–Sn": 2.705}, "band_gap_eV": {"HSE06": 0.88, "HSE06 with spin–orbit coupling": 0.804}, "HSE06_valleys_above_conduction_edge_eV": {"Δ": [0.07, 0.06, 0.0], "X": [0.13, 0.1, 0.06], "L": [0.54, 0.53, 0.54, 0.54], "Γ": [1.49]}, "splitting_of_top_two_valence_bands_from_its_parents_under_this_strain_eV": 0.024, "small_cells_own_highest_level_above_the_valence_edge_eV": 0.06, "structure_before_relaxing": {"cell_A": [[7.922, 0.0, 0.0], [0.0, 7.922, 0.0], [0.0, 0.0, 11.262]], "symbols": ["Sn", "Si", "Si", "Si", "Si", "Ge", "Si", "Ge", "Si", "Si", "Si", "Ge", "Si", "Si", "Ge", "Sn", "Sn", "Si", "Si", "Si", "Sn", "Ge", "Ge", "Si", "Ge", "Si", "Si", "Si", "Si", "Si", "Si", "Si"], "positions_A": [[0.0, 0.0, 0.704], [1.981, 0.0, 2.112], [1.981, 1.981, 3.519], [0.0, 1.981, 4.927], [0.0, 0.0, 6.335], [1.981, 0.0, 7.743], [1.981, 1.981, 9.151], [0.0, 1.981, 10.558], [0.0, 3.961, 0.704], [1.981, 3.961, 2.112], [1.981, 5.942, 3.519], [0.0, 5.942, 4.927], [0.0, 3.961, 6.335], [1.981, 3.961, 7.743], [1.981, 5.942, 9.151], [0.0, 5.942, 10.558], [3.961, 0.0, 0.704], [5.942, 0.0, 2.112], [5.942, 1.981, 3.519], [3.961, 1.981, 4.927], [3.961, 0.0, 6.335], [5.942, 0.0, 7.743], [5.942, 1.981, 9.151], [3.961, 1.981, 10.558], [3.961, 3.961, 0.704], [5.942, 3.961, 2.112], [5.942, 5.942, 3.519], [3.961, 5.942, 4.927], [3.961, 3.961, 6.335], [5.942, 3.961, 7.743], [5.942, 5.942, 9.151], [3.961, 5.942, 10.558]]}, "structure_after_relaxing": {"cell_A": [[7.922, 0.0, 0.0], [0.0, 7.922, 0.0], [0.0, 0.0, 11.243]], "symbols": ["Sn", "Si", "Si", "Si", "Si", "Ge", "Si", "Ge", "Si", "Si", "Si", "Ge", "Si", "Si", "Ge", "Sn", "Sn", "Si", "Si", "Si", "Sn", "Ge", "Ge", "Si", "Ge", "Si", "Si", "Si", "Si", "Si", "Si", "Si"], "positions_A": [[0.003, 0.089, 0.842], [2.021, 0.007, 2.351], [1.981, 2.034, 3.572], [-0.004, 2.004, 4.943], [-0.001, 0.026, 6.307], [1.894, 0.053, 7.769], [1.989, 2.067, 9.104], [0.03, 2.123, 10.507], [0.003, 3.879, 0.841], [1.962, 3.943, 2.133], [1.989, 5.88, 3.533], [0.005, 5.917, 4.943], [-0.001, 3.934, 6.329], [1.998, 3.922, 7.625], [2.067, 5.87, 9.018], [-0.028, 5.818, 10.503], [3.962, -0.002, 0.697], [5.905, 0.013, 2.349], [5.942, 2.033, 3.571], [3.964, 2.13, 4.834], [3.959, 0.013, 6.225], [6.024, -0.004, 7.766], [5.932, 2.064, 9.106], [3.935, 2.08, 10.454], [3.963, 3.956, 0.705], [5.964, 3.933, 2.132], [5.935, 5.88, 3.533], [3.958, 5.789, 4.835], [3.959, 3.943, 6.282], [5.921, 3.968, 7.622], [5.851, 5.868, 9.013], [3.986, 5.84, 10.437]]}}, "superlattice_before_relaxing": {"cell_A": [[7.922, 0.0, 0.0], [0.0, 7.922, 0.0], [0.0, 0.0, 33.645]], "symbols": ["Ge", "Si", "Ge", "Si", "Ge", "Si", "Ge", "Si", "Ge", "Ge", "Si", "Ge", "Ge", "Ge", "Ge", "Ge", "Si", "Si", "Ge", "Ge", "Ge", "Ge", "Ge", "Ge", "Ge", "Ge", "Ge", "Ge", "Ge", "Ge", "Ge", "Ge", "Ge", "Si", "Ge", "Si", "Ge", "Ge", "Si", "Ge", "Si", "Si", "Ge", "Ge", "Ge", "Ge", "Ge", "Ge", "Sn", "Si", "Si", "Si", "Si", "Ge", "Si", "Ge", "Si", "Si", "Si", "Ge", "Si", "Si", "Ge", "Sn", "Sn", "Si", "Si", "Si", "Sn", "Ge", "Ge", "Si", "Ge", "Si", "Si", "Si", "Si", "Si", "Si", "Si", "Sn", "Si", "Si", "Si", "Si", "Si", "Si", "Ge", "Sn", "Si", "Si", "Si", "Ge", "Si", "Si", "Si"], "positions_A": [[0.004, 0.023, 0.728], [1.998, 7.905, 2.098], [1.957, 1.949, 3.49], [0.005, 1.964, 4.881], [0.032, 0.024, 6.286], [1.972, 0.008, 7.692], [1.957, 1.944, 9.103], [0.009, 1.966, 10.501], [0.01, 3.938, 0.675], [1.972, 3.982, 2.122], [1.98, 5.974, 3.463], [0.03, 5.959, 4.859], [0.004, 3.938, 6.25], [1.975, 3.951, 7.696], [1.98, 5.976, 9.072], [0.005, 5.955, 10.494], [3.957, 0.001, 0.754], [5.924, 0.007, 2.076], [5.965, 1.943, 3.496], [3.957, 1.969, 4.888], [3.931, 0.002, 6.317], [5.951, 0.006, 7.686], [5.965, 1.973, 9.127], [3.952, 1.942, 10.524], [3.952, 3.96, 0.706], [5.951, 3.951, 2.097], [5.942, 5.976, 3.466], [3.931, 5.956, 4.866], [3.956, 3.962, 6.28], [5.946, 3.957, 7.691], [5.942, 5.95, 9.096], [3.956, 5.98, 10.517], [0.004, 0.023, 11.916], [1.998, 7.905, 13.285], [1.957, 1.949, 14.677], [0.005, 1.964, 16.069], [0.01, 3.938, 11.863], [1.972, 3.982, 13.309], [1.98, 5.974, 14.651], [0.03, 5.959, 16.047], [3.957, 0.001, 11.942], [5.924, 0.007, 13.264], [5.965, 1.943, 14.683], [3.957, 1.969, 16.075], [3.952, 3.96, 11.893], [5.951, 3.951, 13.284], [5.942, 5.976, 14.654], [3.931, 5.956, 16.053], [0.003, 0.089, 17.623], [2.021, 0.007, 19.132], [1.981, 2.034, 20.353], [7.918, 2.004, 21.724], [7.921, 0.026, 23.088], [1.894, 0.053, 24.55], [1.989, 2.067, 25.885], [0.03, 2.123, 27.288], [0.003, 3.879, 17.622], [1.962, 3.943, 18.914], [1.989, 5.88, 20.314], [0.005, 5.917, 21.724], [7.921, 3.934, 23.11], [1.998, 3.922, 24.406], [2.067, 5.87, 25.8], [7.895, 5.818, 27.284], [3.962, 7.921, 17.478], [5.905, 0.013, 19.13], [5.942, 2.033, 20.352], [3.964, 2.13, 21.615], [3.959, 0.013, 23.006], [6.024, 7.918, 24.548], [5.932, 2.064, 25.887], [3.935, 2.08, 27.235], [3.963, 3.956, 17.486], [5.964, 3.933, 18.913], [5.935, 5.88, 20.314], [3.958, 5.789, 21.616], [3.959, 3.943, 23.063], [5.921, 3.968, 24.403], [5.851, 5.868, 25.794], [3.986, 5.84, 27.219], [0.003, 0.089, 28.866], [2.021, 0.007, 30.375], [1.981, 2.034, 31.596], [7.918, 2.004, 32.967], [0.003, 3.879, 28.865], [1.962, 3.943, 30.157], [1.989, 5.88, 31.557], [0.005, 5.917, 32.967], [3.962, 7.921, 28.721], [5.905, 0.013, 30.373], [5.942, 2.033, 31.595], [3.964, 2.13, 32.858], [3.963, 3.956, 28.729], [5.964, 3.933, 30.156], [5.935, 5.88, 31.557], [3.958, 5.789, 32.859]]}, "superlattice_after_relaxing": {"cell_A": [[7.922, 0.0, 0.0], [0.0, 7.922, 0.0], [0.0, 0.0, 33.645]], "symbols": ["Ge", "Si", "Ge", "Si", "Ge", "Si", "Ge", "Si", "Ge", "Ge", "Si", "Ge", "Ge", "Ge", "Ge", "Ge", "Si", "Si", "Ge", "Ge", "Ge", "Ge", "Ge", "Ge", "Ge", "Ge", "Ge", "Ge", "Ge", "Ge", "Ge", "Ge", "Ge", "Si", "Ge", "Si", "Ge", "Ge", "Si", "Ge", "Si", "Si", "Ge", "Ge", "Ge", "Ge", "Ge", "Ge", "Sn", "Si", "Si", "Si", "Si", "Ge", "Si", "Ge", "Si", "Si", "Si", "Ge", "Si", "Si", "Ge", "Sn", "Sn", "Si", "Si", "Si", "Sn", "Ge", "Ge", "Si", "Ge", "Si", "Si", "Si", "Si", "Si", "Si", "Si", "Sn", "Si", "Si", "Si", "Si", "Si", "Si", "Ge", "Sn", "Si", "Si", "Si", "Ge", "Si", "Si", "Si"], "positions_A": [[0.006, 0.016, 0.662], [2.003, 7.897, 2.041], [1.961, 1.941, 3.447], [0.008, 1.958, 4.845], [0.034, 0.025, 6.259], [1.973, 0.008, 7.665], [1.957, 1.936, 9.086], [0.01, 1.955, 10.487], [0.005, 3.935, 0.663], [1.976, 3.984, 2.093], [1.981, 5.978, 3.429], [0.033, 5.964, 4.829], [0.006, 3.936, 6.221], [1.976, 3.95, 7.679], [1.98, 5.984, 9.054], [0.006, 5.968, 10.482], [3.959, -0.011, 0.673], [5.923, 0.001, 2.019], [5.965, 1.931, 3.46], [3.956, 1.963, 4.856], [3.93, 0.001, 6.291], [5.952, 0.006, 7.659], [5.965, 1.964, 9.111], [3.951, 1.931, 10.513], [3.961, 3.966, 0.682], [5.95, 3.951, 2.083], [5.944, 5.983, 3.435], [3.931, 5.959, 4.836], [3.958, 3.96, 6.254], [5.948, 3.956, 7.674], [5.943, 5.959, 9.079], [3.955, 5.995, 10.505], [0.004, 0.025, 11.935], [1.998, 7.909, 13.323], [1.958, 1.987, 14.689], [-0.002, 2.074, 16.076], [0.014, 3.937, 11.825], [1.971, 3.982, 13.271], [1.978, 5.94, 14.654], [0.029, 5.859, 16.048], [3.957, 0.003, 11.963], [5.924, 0.011, 13.3], [5.964, 1.99, 14.681], [3.963, 2.062, 16.081], [3.949, 3.963, 11.858], [5.952, 3.955, 13.232], [5.944, 5.938, 14.65], [3.932, 5.861, 16.046], [0.002, 0.018, 17.588], [1.972, 0.004, 19.175], [1.94, 2.047, 20.362], [7.912, 2.012, 21.76], [7.919, 0.029, 23.116], [1.895, 0.057, 24.57], [1.987, 2.073, 25.908], [0.031, 2.142, 27.326], [0.003, 3.948, 17.487], [1.912, 3.955, 18.91], [1.966, 5.874, 20.341], [0.005, 5.912, 21.771], [7.92, 3.933, 23.146], [2.002, 3.917, 24.422], [2.065, 5.864, 25.819], [7.893, 5.796, 27.322], [3.956, 7.917, 17.61], [5.948, -0.008, 19.167], [5.979, 2.046, 20.341], [3.967, 2.138, 21.585], [3.959, 0.023, 23.005], [6.021, 7.919, 24.569], [5.934, 2.069, 25.91], [3.933, 2.082, 27.245], [3.955, 3.967, 17.58], [6.006, 3.966, 18.901], [5.954, 5.873, 20.352], [3.954, 5.783, 21.625], [3.959, 3.934, 23.066], [5.915, 3.964, 24.42], [5.852, 5.86, 25.813], [3.987, 5.834, 27.23], [0.004, 0.091, 28.872], [2.03, 0.006, 30.362], [2.022, 1.999, 31.623], [7.932, 1.989, 32.912], [0.003, 3.876, 28.951], [2.008, 3.94, 30.214], [2.025, 5.91, 31.58], [-0.002, 5.922, 32.895], [3.964, 7.92, 28.713], [5.898, 0.021, 30.363], [5.904, 2.0, 31.642], [3.956, 1.972, 32.995], [3.964, 3.952, 28.74], [5.92, 3.926, 30.215], [5.901, 5.913, 31.567], [3.967, 5.943, 32.951]]}, "run_times": ["r²SCAN+rVV10 relaxation of a strained layer in VASP, 2 runs (32 atoms): 1,196 to 2,611 s each on 16 vCPUs (AMD EPYC, Intel Xeon).", "r²SCAN and HSE06 levels of a strained layer in VASP, 2 runs (32 atoms): 909 to 3,087 s each on 16 vCPUs (AMD EPYC, Intel Xeon).", "r²SCAN levels of a strained layer, without and with spin–orbit coupling, in VASP, 2 runs (32 atoms): 449 to 1,030 s each on 16 vCPUs (AMD EPYC, Intel Xeon).", "r²SCAN relaxation of the superlattice in VASP (96 atoms): 1,411 s on 60 vCPUs (AMD EPYC)."]}